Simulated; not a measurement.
{"title": "A matched pair for the selective deposition of Mo: MoCp₂H₂, with aniline as the inhibitor, on W(110) and on Si₃N₄", "precursor": "MoCp₂H₂ [bis(cyclopentadienyl)dihydridomolybdenum]", "inhibitor": "aniline", "co-reactant": "H₂ [hydrogen]", "series": ["Selective deposition: each precursor, after aniline, on two surfaces. The first is bare W(110), and the second is amorphous Si₃N₄ with 4.3 NH₂ and 4.3 NH per nm²", "Selective deposition: MoCp₂H₂ [bis(cyclopentadienyl)dihydridomolybdenum], after each inhibitor, on two surfaces. The first is bare W(110), and the second is amorphous Si₃N₄ with 4.3 NH₂ and 4.3 NH per nm²"], "method": "Plane-wave PAW DFT, on periodic slabs. Learned potentials quenched any glass and proposed the poses and paths, and r²SCAN+rVV10 refined the lowest, so it gives the structures, bond lengths and charges. The other functionals' energies are single points on those structures, with hybrids only where the slab has a gap. A lower pose or path may exist, and only a few sorts of first reaction were searched. On a layer those were up to three sorts at what is left of the surface, and one attack on the inhibitor.", "known_errors": "Such calculations failed our test of whether they predict a measured selectivity. A kinetic rule, which we fixed beforehand, turned their energies into a call of growth on one surface, on the other, or with no selectivity. It was right for 22 of 50 published cases (44%), where always saying “no selectivity” is right for 25. Of the 25 selective cases it got 6 and had 3 backwards, and it called 9 of the other 25 selective. Where all the functionals agreed it was right for 19 of 38. On 24 further cases it got 11, as does that same guess. This tests the slabs, the energies and that rule together, and says nothing of any one energy's accuracy. The simpler comparisons of rates that are given here weren't tested themselves, and neither they nor the methods' agreement should be read as a forecast of whether or where a film grows. Each surface is one small, ideal patch, which is taken to stay as it is. A rate is that of the most reactive site that was found, however scarce, so a face with few such sites can seem as reactive as one with many. Steps, grain boundaries, dirt, later reactions, the precursor's decomposition in the gas and the growth of nuclei are left out, so a ratio of first steps' rates isn't a film's selectivity. This method's transition states missed our check against measurements: r²SCAN+rVV10 put 18 of 19, mostly of small molecules on silicon and metals, lower against the gas than experiments do, and was off by 0.38 eV on average (76% of their mean size, or 3.7 decades in a rate at 250 °C), and rev-vdW-DF2 by 0.30 eV (59%). A second check judged r²SCAN+rVV10's mean errors by pass marks that we fixed beforehand. Its measurements are mostly of small molecules, and its desorptions mostly of weakly bound ones, near 200 K. The 55 free-energy barriers to desorption from metals were 22% off, mostly too high, which passes, but is no better than guessing one value for all (rev-vdW-DF2 was 30% off, mostly too low, and misses). Without Au and Ag r²SCAN+rVV10's error is 32%, which would miss. The 31 on bare oxides and graphite were 18% off, which passes (rev-vdW-DF2 was 29% off, and misses). The 20 prefactors of desorption were 1.5 decades off, mostly too high, which only just passes, but is no better than guessing one value for all. The 16 free-energy barriers to a first reaction on metals were 26% off, mostly too low, which misses (rev-vdW-DF2 was 26% off, mostly too low, and misses). The 14 free-energy barriers to a layer's decomposition on metals were 51% off, mostly too high, which misses, and is no better than guessing one value for all (rev-vdW-DF2 was 50% off, and misses). The worst was four times too high, in a perfect layer that left its fragments no free site, and 3 more layers gave no value. The 10 chances that a precursor reacts at a collision were 4.2 decades off, too high in 8, which misses, and is no better than guessing one value for all (rev-vdW-DF2 was 4.0 decades off, too high in 8, and misses). About half of those references are our estimates from the dose that saturates a face, whereas the calculation is for its best site. The 12 chances that H₂ or CH₄ reacts at a collision with a metal were 1.6 decades off, too high in 12, which passes (rev-vdW-DF2 was 1.0 decades off, too high in 10, and passes). The 43 full layers' densities were 27% off, which misses. On metals the outcome was right for 42 of 43 molecules that react on heating, and 18 of 27 that leave whole, which misses. Another 5 of its slowest cases hadn't ended. No rate was checked for a precursor of Mo, Ru or Hf, on a native oxide, or for any precursor on a layer. The Si₃N₄ slab isn't in its lowest form. The values here count from the slab as it was prepared, unless they say otherwise.", "definitions": "Energies are electronic ones, in eV, with no zero-point term. A binding energy, a top and a reaction energy count from the surface and the molecule apart, and are negative where they lie lower. A reaction's top is its highest saddle, or what stands in for one, and its products may lie higher still. Its barrier is that top above the whole molecule's bound state, as it's given. No barrier was searched between that state and the gas or a path's start, so the desorption barrier is taken as the binding's size. A reaction's values are those of the site where its path was followed, and its product may lie lower at another. A table of the fastest reaction's rates takes each method's own fastest at each temperature. But on a layer each reaction's way in from the gas was followed too, and gives the top where it's the harder step. A layer's loss counts from the intact layer, with any co-reactant apart. It's that of one of the better-held molecules, so a weaker one may go sooner, and the last ones later. A method that has no value for it is given r²SCAN+rVV10's in the fates. Those and the uptakes are a freshly dosed layer's, before any co-reactant. A star marks what is bound to the surface, and ·H a molecule or ligand that has taken up a hydrogen.", "rates": {"about": "Rates are by transition-state theory, from each named method's energies on r²SCAN+rVV10's structures, with a value for each temperature. The spread is the range of the methods' logarithms. rev-vdW-DF2 and optB88-vdW are close kin, so their agreement shows little. Gases are ideal, with their translation, rigid rotation, symmetry number and spin. Calculated vibrations are r²SCAN+rVV10's harmonic ones, of the whole molecule and of the surface's light atoms that it engages. A small imaginary one counts as real, and any under 50 cm⁻¹ is raised to that. Estimated vibrations come from a rule of ours, which turns a gas's rigid motions into soft vibrations and is fitted to calculated ones, so their prefactors are only typical ones. On 919 calculated states, most of them outside that fit, it misses the free energy's thermal part by 12% on average (about 13-fold in a rate at 280 °C), and by far more with bulky ligands, so it's shifted to match a like calculated state where there is one. For a bulky precursor that is bonded or reacting on an insulator's layer, that shift instead comes from fits of ours to how tightly its structure is held, made on about 4,000 calculated states. With each face left out in turn, they miss those states' thermal part by 5% on average (about threefold in a rate at 250 °C). They're less sure in the most crowded states, and at a top that is no saddle. On a conductor's layer the same fits are used, and are less sure, since they were made on insulators. They're corrected there by half of their mean miss on the clean face, for that precursor or else for others. Every site is taken to cover 0.2 nm², to match the calculated one, to ignore its neighbours and to trap each molecule that strikes it while it's empty. Desorption follows from that by detailed balance. “At once” marks a constant over kT/h, about 10¹³ s⁻¹, where this theory fails and no spread is given. A reaction's rate is how fast an unreacted site is converted for good, if that were its only reaction. A product can fall back until its by-product leaves, or until a further step uses it up, which is assumed to take a second. Only the time that a site spends unreacted is counted, so a rate can exceed that step's. A reaction with no barrier, whose product lies below the bound molecule, is taken straight from the gas, with no wait as that molecule, so its rate is an upper limit. A layer's group that leaves as a molecule counts as lost only once it's in the gas. An H atom that splits off an arriving molecule on a metal is assumed not to return. The rate includes the wait for a molecule, so it can't exceed the collisions, and methods that all reach that limit may still differ on the barrier. Tunnelling, other conformers and a weakly bound molecule's free gliding are left out, so the spread isn't the whole error. These are single steps on an ideal face, and not rates of growth.", "celsius": [150, 250, 350], "pressures_Pa": {"precursor": 10, "inhibitor": 100, "co-reactant": 100}}, "surfaces": {"W(110)": {"is": "bare W(110)", "work_function_eV": {"r²SCAN+rVV10": 4.99}}, "Si₃N₄": {"is": "amorphous Si₃N₄ with 4.3 NH₂ and 4.3 NH per nm²", "note": "This is one patch of 1.2 nm² of one glass, whose sites differ from each other and from other patches'. Its top has tetrahedra that share an edge, which may be unusually reactive.", "slab's_band_edges_from_the_vacuum_eV": {"r²SCAN+rVV10": {"highest_filled": -4.53, "lowest_empty": -0.76}, "HSE06-D3(BJ)": {"highest_filled": -5.15, "lowest_empty": -0.75}}}}, "precursor_on_the_clean_surfaces": {"W(110)": {"cell": "1.13 nm², 64 atoms before the gas, 3×3 k-points and 510 eV", "doubts": ["Some of these results are doubtful; see the notes after them."], "whole_molecule": {"held_by": "4 bonds between its Mo and the face's W, 8 bonds between its C and the face's W and 2 bonds between its H and the face's W", "shortest_distances_Å": {"its Mo to the face's W": 2.56, "its C to the face's W": 2.13, "its H to the face's W": 1.91}, "its_most_stretched_bond": "Mo–C, by 105%", "bader_charge_of_the_bound_molecule_e": -1.54, "binding_energy_eV": {"r²SCAN+rVV10": -5.46, "rev-vdW-DF2": -4.85, "optB88-vdW": -4.62, "spread": "0.84 eV (15%)"}, "vibrations": "calculated", "desorption": {"log10_prefactor_per_second_at_250_C": 18.5, "log10_rate_constant_per_second": {"r²SCAN+rVV10": [-47.4, -34.8, -26.3], "rev-vdW-DF2": [-40.1, -28.9, -21.3], "optB88-vdW": [-37.4, -26.7, -19.5], "spread": [10.0, 8.1, 6.8]}}}, "fastest_reaction_by_r²SCAN+rVV10_at_250_C": {"equation": "MoCp₂H₂ → MoH(C₅H₅)₂* + H*", "doubts": ["Some of these results are doubtful; see the notes after them."], "sort": "scission of its Mo–H bond", "lengths_at_its_top_Å": {"Mo–H, parting": 2.65}, "bader_charge_of_the_gas's_atoms_at_its_end_e": -1.84, "reaction_energy_eV": {"r²SCAN+rVV10": -5.64, "rev-vdW-DF2": -4.98, "optB88-vdW": -4.74, "spread": "0.90 eV (16%)"}, "vibrations": "calculated", "log10_prefactor_per_second_at_250_C": 13.7, "notes_on_the_results": {"doubts": ["By r²SCAN+rVV10 at 250 °C its H could return within a second, so its rate holds only if that H is carried off."]}}, "other_reactions": [{"equation": "MoCp₂H₂ → MoC₁₀H₁₀* + H* + H*, in which further bonds part too", "r²SCAN+rVV10": {"reaction_energy_eV": -4.5}, "notes_on_the_results": {"doubts": ["No barrier was found.", "Bonds other than its own changed too, and the energies include that."]}}], "notes_on_the_results": {"doubts": ["The bound molecule has a bond far longer than in the gas (Mo–C, by 105%), so it's only loosely called whole. Its binding, and the barriers that count from it, are those of a molecule that has already opened or partly come apart."]}}, "Si₃N₄": {"cell": "1.16 nm², 105 atoms before the gas, 1×1 k-points and 510 eV", "whole_molecule": {"held_by": "1 dihydrogen bond between its H and the face's H", "shortest_distances_Å": {"its H to the face's H": 1.98}, "bader_charge_of_the_bound_molecule_e": 0.03, "binding_energy_eV": {"r²SCAN+rVV10": -0.87, "rev-vdW-DF2": -0.76, "optB88-vdW": -0.96, "HSE06-D3(BJ)": -0.99, "ωB97M-V": -0.96, "spread": "0.23 eV (26%)"}, "vibrations": "calculated", "desorption": {"log10_prefactor_per_second_at_250_C": 17.2, "log10_rate_constant_per_second": {"r²SCAN+rVV10": [8.2, 9.9, 11.1], "rev-vdW-DF2": [9.5, 11.0, 11.9], "optB88-vdW": [7.1, 9.1, 10.4], "HSE06-D3(BJ)": [6.7, 8.7, 10.1], "ωB97M-V": [7.1, 9.1, 10.3], "spread": [2.8, 2.3, 1.8]}}}, "fastest_reaction_by_r²SCAN+rVV10_at_250_C": {"equation": "N–H* + MoCp₂H₂ → N–MoH₂(C₅H₅)* + CpH", "sort": "exchange of its C₅H₅ with the face's N–H", "lengths_at_its_top_Å": {"N–H, parting": 1.36, "H–C, forming": 1.33, "Mo–N, forming": 2.17}, "reaction_energy_with_the_by_product_in_the_gas_eV": {"r²SCAN+rVV10": 1.8, "rev-vdW-DF2": 1.73, "optB88-vdW": 1.5, "HSE06-D3(BJ)": 1.7, "ωB97M-V": 1.82, "spread": "0.32 eV (18%)"}, "the_same_with_the_product_settled_to_a_lower_form_which_the_rates_do_not_use_eV": {"r²SCAN+rVV10": 1.36, "rev-vdW-DF2": 1.35, "optB88-vdW": 1.15, "HSE06-D3(BJ)": 1.21, "ωB97M-V": 1.31, "spread": "0.21 eV (15%)"}, "desorption_barrier_of_the_by_product_eV": {"r²SCAN+rVV10": 1.24, "rev-vdW-DF2": 1.16, "optB88-vdW": 1.24, "HSE06-D3(BJ)": 1.14, "ωB97M-V": 1.03, "spread": "0.21 eV (17%)"}, "vibrations": "calculated", "log10_prefactor_per_second_at_250_C": 11.7}, "other_reactions": [{"equation": "N–H* + MoCp₂H₂ → N–MoH(C₅H₅)₂* + H₂", "r²SCAN+rVV10": {"reaction_energy_with_the_by_product_in_the_gas_eV": -0.03}}]}}, "inhibitor_on_the_clean_surfaces": {"W(110)": {"cell": "1.13 nm², 64 atoms before the gas, 3×3 k-points and 510 eV", "whole_molecule": {"held_by": "10 bonds between its C and the face's W and 1 bond between its N and the face's W", "shortest_distances_Å": {"its C to the face's W": 2.19, "its N to the face's W": 2.28}, "its_most_stretched_bond": "C–C, by 6%", "bader_charge_of_the_bound_molecule_e": -1.12, "binding_energy_eV": {"r²SCAN+rVV10": -3.68, "rev-vdW-DF2": -3.2, "optB88-vdW": -2.91, "spread": "0.77 eV (21%)"}, "vibrations": "calculated", "desorption": {"log10_prefactor_per_second_at_250_C": 19.5, "log10_rate_constant_per_second": {"r²SCAN+rVV10": [-24.6, -16.1, -10.4], "rev-vdW-DF2": [-18.8, -11.5, -6.5], "optB88-vdW": [-15.3, -8.7, -4.2], "spread": [9.3, 7.4, 6.2]}}}, "fastest_reaction_by_r²SCAN+rVV10_at_250_C": {"equation": "aniline → NHPh* + H*, by N–H scission", "doubts": ["Some of these results are doubtful; see the notes after them."], "sort": "scission of its N–H bond", "lengths_at_its_top_Å": {"N–H, parting": 1.38}, "bader_charge_of_the_gas's_atoms_at_its_end_e": -1.82, "vibrations": "calculated", "log10_prefactor_per_second_at_250_C": 13.5, "notes_on_the_results": {"doubts": ["By r²SCAN+rVV10 at 250 °C its H could return within a second, so its rate holds only if that H is carried off.", "Its reaction energy is that of a lower form of the product, to which no way was calculated."]}}, "other_reactions": [{"equation": "aniline → C₆H₆N* + H*, by C–H scission"}]}, "Si₃N₄": {"cell": "1.16 nm², 105 atoms before the gas, 1×1 k-points and 510 eV", "whole_molecule": {"held_by": "1 hydrogen bond between its H and the face's N", "shortest_distances_Å": {"its H to the face's N": 2.11}, "bader_charge_of_the_bound_molecule_e": -0.02, "binding_energy_eV": {"r²SCAN+rVV10": -0.89, "rev-vdW-DF2": -0.82, "optB88-vdW": -0.97, "HSE06-D3(BJ)": -0.98, "ωB97M-V": -0.91, "spread": "0.16 eV (18%)"}, "vibrations": "calculated", "desorption": {"log10_prefactor_per_second_at_250_C": 17.1, "log10_rate_constant_per_second": {"r²SCAN+rVV10": [7.8, 9.6, 10.8], "rev-vdW-DF2": [8.7, 10.3, 11.4], "optB88-vdW": [6.8, 8.8, 10.1], "HSE06-D3(BJ)": [6.8, 8.8, 10.1], "ωB97M-V": [7.6, 9.4, 10.7], "spread": [1.9, 1.5, 1.3]}}}, "fastest_reaction_by_r²SCAN+rVV10_at_250_C": {"equation": "aniline → NHPh* + H*, by N–H scission, opening one of the face's Si–N bonds", "sort": "scission of its N–H bond", "lengths_at_its_top_Å": {"N–H, parting": 1.36, "N–Si, parting": 1.89, "H–N, forming": 1.26, "N–Si, forming": 2.05}, "bader_charge_of_the_gas's_atoms_at_its_end_e": -0.46, "vibrations": "calculated", "log10_prefactor_per_second_at_250_C": 11.9}, "other_reactions": [{"equation": "NH₂* + aniline → NHPh* + NH₃", "r²SCAN+rVV10": {"reaction_energy_with_the_by_product_in_the_gas_eV": -0.27}}]}}, "inhibitor_layers": {"W(110)": {"form": "a layer of C₆H₆N from aniline, held by N–W and C–W bonds (aniline → C₆H₆N* + ½ H₂)", "molecules_in_the_cell": 4, "molecules_per_nm2": 2.7, "height_Å": 3.5, "bonds_to_the_face": {"N–W": {"for_each_molecule": 2.0, "mean_Å": 2.21}, "C–W": {"for_each_molecule": 6.0, "mean_Å": 2.4}}, "share_of_the_face_hidden_from_above": 0.9, "widest_opening_from_above_Å": 1.9, "widest_opening_with_one_missing_Å": 4.2, "energy_of_adding_the_first_eV": {"r²SCAN+rVV10": -3.16, "rev-vdW-DF2": -2.84, "optB88-vdW": -2.62, "spread": "0.54 eV (17%)"}, "loss_by_H₂": {"equation": "C₆H₆N* + H₂ → aniline + H*", "doubts": ["Some of these results are doubtful; see the notes after them."], "note": "In r²SCAN+rVV10 its top is crossed far faster than this, and the rate is set by the escape of what leaves.", "reaction_energy_with_the_by_product_in_the_gas_eV": {"rev-vdW-DF2": 1.9, "optB88-vdW": 1.74}, "vibrations": "calculated", "notes_on_the_results": {"doubts": ["The layer is crowded, in that its weakest molecule gains 1.6 eV less than a lone one in r²SCAN+rVV10. Any one molecule's loss can relieve that, so a fast loss may only thin the layer."]}}}, "Si₃N₄": {"no_layer": "No layer was built, since by r²SCAN+rVV10 the whole molecule leaves within a second even at 100 °C, and no reaction that was found would leave a lasting product within an hour at 1 kPa and up to 400 °C."}}, "precursor_on_a_full_layer": {"W(110)": {"cell": "1.48 nm², with 136 atoms in the slab and its layer, 2×2 k-points and a cutoff of 510 eV", "whole_molecule": {"held_by": "dihydrogen bonding of its H to an inhibitor's H", "shortest_distances_Å": {"its H to an inhibitor's H": 1.94}, "height_of_its_Mo_above_the_undisturbed_layer's_highest_heavy_atom_Å": 1.0, "bader_charge_of_the_bound_molecule_e": 0.02, "binding_energy_eV": {"r²SCAN+rVV10": -0.91, "rev-vdW-DF2": -0.79, "optB88-vdW": -1.0, "spread": "0.21 eV (23%)"}, "vibrations": "estimated", "desorption": {"log10_prefactor_per_second_at_250_C": 17.0, "log10_rate_constant_per_second": {"r²SCAN+rVV10": [7.5, 9.4, 10.6], "rev-vdW-DF2": [8.9, 10.5, 11.5], "optB88-vdW": [6.4, 8.5, 9.8], "spread": [2.5, 2.0, 1.7]}}}, "other_reactions": [{"equation": "MoCp₂H₂ → C₁₀H₁₁Mo* + H*, by C–H scission", "doubts": ["Some of these results are doubtful; see the notes after them."], "r²SCAN+rVV10": {"reaction_energy_eV": -0.41}, "notes_on_the_results": {"doubts": ["Its saddle wasn't followed down to the reactants and the products.", "The search moved inhibitors by up to 2.0 Å across the face, and the energies include that. No barrier to those moves was calculated, so the layer may block more than this shows."]}}]}}, "precursor_on_a_layer_with_one_molecule_missing": {"W(110)": {"cell": "1.48 nm², with 123 atoms in the slab and its layer, 2×2 k-points and a cutoff of 510 eV", "not_searched": ["No further reaction was searched, since in the learned potential the precursor reacts freely with the face itself."], "whole_molecule": {"held_by": "bonding of its Mo to the face's W, bonding of its H to the face's W and bonding of its C to the face's W", "shortest_distances_Å": {"its H to the face's W": 1.87, "its Mo to the face's W": 2.59}, "height_of_its_Mo_above_the_undisturbed_layer's_highest_heavy_atom_Å": -0.1, "bader_charge_of_the_bound_molecule_e": -0.95, "binding_energy_eV": {"r²SCAN+rVV10": -1.76, "rev-vdW-DF2": -1.49, "optB88-vdW": -1.56, "spread": "0.27 eV (15%)"}, "vibrations": "estimated", "desorption": {"log10_prefactor_per_second_at_250_C": 17.8, "log10_rate_constant_per_second": {"r²SCAN+rVV10": [-4.0, 0.2, 3.0], "rev-vdW-DF2": [-0.7, 2.8, 5.2], "optB88-vdW": [-1.6, 2.1, 4.6], "spread": [3.3, 2.6, 2.2]}}}, "fastest_reaction_by_r²SCAN+rVV10_at_250_C": {"equation": "MoCp₂H₂ → its products* (C–H parted)", "doubts": ["Some of these results are doubtful; see the notes after them."], "sort": "the reaction of a pose as DFT relaxed it", "reaction_energy_eV": {"r²SCAN+rVV10": -3.0, "rev-vdW-DF2": -2.59, "optB88-vdW": -2.65, "spread": "0.41 eV (14%)"}, "vibrations": "estimated", "notes_on_the_results": {"doubts": ["No barrier was found on the path to its product, so its rate is an upper limit.", "That nothing hinders its way from the gas is the learned potential's finding alone."]}}, "other_reactions": [{"doubts": ["Some of these results are doubtful; see the notes after them."], "r²SCAN+rVV10": {"reaction_energy_eV": -2.02}, "notes_on_the_results": {"doubts": ["Its top is a constrained structure, and no saddle.", "Its top is a structure with its reacting bonds held near the proposed lengths, since DFT's own scan from there met no smooth crest (a tenth of such scans rose by over 0.2 eV and then fell).", "Other bonds changed too, or an inhibitor was pushed up, and the energies include that."]}}]}}, "comparison": {"about": "These are calculated steps on ideal slabs, and no forecast of whether or where a film grows, even where the methods agree. A rule that we built on such steps called 22 of 50 published cases of selective deposition rightly (44%), where always saying “no selectivity” gets 25. What follows comes from the same states as the rates above. The precursor's uptake is how often an empty site gains it for at least a second. Where the bound molecule stays that long, every collision is assumed to count, less any that a calculated saddle before that state turns back. Otherwise it's the collisions times the chance of its likeliest reaction that leaves its central atom there. It has a range where a product can fall back or carry that atom off, or where the whole molecule, if it ignored its neighbours, would fill most sites but leaves within a second, as the further step that uses that state up takes a second or no time. Where r²SCAN+rVV10 has a by-product leave within that second, its calculated exit is the further step, and gives no range. By our own criterion the inhibitor stays where a lone molecule takes the layer's form within 100 s at 100 Pa, and then can't return to the gas within a second. A form that loses an H to a metal, or an acidic one to a bare metallic nitride's N or a metal's adsorbed O (whose hop to the metal is assumed), stays instead unless it's over 0.2 eV uphill in free energy, with that H adsorbed or gone as H₂ at 0.1 Pa, and always where we lack the H's energy. The layer is then taken to be complete, unless heat removes one of its molecules, or takes one over the top of a scission on a metal (other than a β hydrogen's), within a second, which may only thin it, and the precursor then has no rate. Nor has it where a form that wouldn't last crosses such a top, or loses one of two fragments other than H, sooner than it returns to the gas. Otherwise, where no form stays the surface is taken to be clean, though a few molecules may still break there, and where only another form does, whose layer wasn't calculated, the precursor has no rate. A layer is full by our own cut-off on what a further molecule gains, and a missing molecule's site is as it was before the inhibitor came. Further bonds, cross-links and reactions of a molecule's leftover ligands are left out, and only a few sorts of loss were searched. A form that has given off a by-product is assumed not to return, though on a hydroxylated oxide it might, by taking a neighbouring OH's proton.", "the_inhibitor's_fate": {"W(110)": {"note": "These leave out its decomposition, which has no calculated rate.", "r²SCAN+rVV10": ["stays unless it decomposes", "stays unless it decomposes", "stays unless it decomposes"], "rev-vdW-DF2": ["stays unless it decomposes", "stays unless it decomposes", "stays unless it decomposes"], "optB88-vdW": ["stays unless it decomposes", "stays unless it decomposes", "stays unless it decomposes"]}, "Si₃N₄": {"r²SCAN+rVV10": ["reacts too slowly to stay", "reacts too slowly to stay", "reacts too slowly to stay"], "rev-vdW-DF2": ["reacts too slowly to stay", "reacts too slowly to stay", "reacts too slowly to stay"], "optB88-vdW": ["reacts too slowly to stay", "reacts too slowly to stay", "reacts too slowly to stay"], "HSE06-D3(BJ)": ["reacts too slowly to stay", "reacts too slowly to stay", "reacts too slowly to stay"], "ωB97M-V": ["reacts too slowly to stay", "reacts too slowly to stay", "reacts too slowly to stay"]}}, "log10_of_the_precursor's_uptake_on_W(110)_over_that_on_Si₃N₄": {"without the inhibitor": {"r²SCAN+rVV10": [21.8, 18.7, 16.6], "rev-vdW-DF2": [21.3, 18.3, 16.2], "optB88-vdW": [18.5, 16.1, 14.3], "spread": [3.3, 2.6, 2.3]}}, "at_250_C": {"the inhibitor": "By r²SCAN+rVV10, on W(110) the inhibitor stays unless it decomposes, and on Si₃N₄ it reacts too slowly to stay. On W(110) no rate is given for the layer's loss by heat.", "without the inhibitor": "By r²SCAN+rVV10, on W(110) the precursor binds by 5.5 eV and stays, and is assumed to be taken up at every collision, which is an upper limit, as any barrier on its way in is left out. On W(110) its bound state already has a bond far longer than in the gas, and so is partly reacted. On Si₃N₄ the precursor is taken up by reacting (N–H* + MoCp₂H₂ → N–MoH₂(C₅H₅)* + CpH), at under 10^-10 s⁻¹. Its calculated uptake is at least tenfold faster on W(110) by all 3 methods."}}, "run_times": {"about": "Measured hours of all the calculations that this pair draws on, most of which other records share. A card is a GPU.", "programs": ["dft", "dft", "PET-MAD-S 1.6.0", "simple-dftd3 1.7"], "r²SCAN+rVV10": {"core_hours": 1523.46, "card_hours": 0.19}, "rev-vdW-DF2": {"core_hours": 132.43}, "optB88-vdW": {"core_hours": 181.4}, "HSE06-D3(BJ)": {"core_hours": 15.31, "card_hours": 0.05}, "ωB97M-V": {"core_hours": 61.62, "card_hours": 0.08}, "searches, and other runs": {"core_hours": 467.19, "card_hours": 0.29}}}